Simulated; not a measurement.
{"series": "A molecule breaks one of a surface atom's bonds (the proton's relay: none; the surface: Si(111), with one H on each top Si atom; the site: 1; the bond: to *Si (a back bond); the atom's end groups: Br; the atom's bonds to the solid: 3)", "what_changes": "the etchant", "about": "These values are gathered from the members' own records, and the series may have further members that aren't given here. A pair of members is compared in the methods that have both. The methods disagree on it if two put it in opposite orders, each by more than any stated margin, and it's otherwise too close to tell if one is within that margin. Signs are counted likewise. A percentage is null where the mean size is within the margin. Agreement between methods doesn't show that they're right.", "quantities": [{"quantity": "the barrier from the lowest earlier minimum on the surface to the saddle, in eV", "methods_and_checks": ["Plane-wave PAW DFT on slabs in VASP 6.6.1, with no zero-point terms. A learned potential proposed the structures, r²SCAN+rVV10 converged them, and any other method is a single point on those. Where 17 saddles from the same search were set against experiments, mostly for small molecules on silicon and metals, r²SCAN+rVV10's energy from the gas was off by 0.38 eV on average (70% of their mean size), and too low in 16. Against seven measured activation energies of eliminations from silanes, halodisilanes and germanes in the gas, r²SCAN+rVV10 with zero-point terms was off by 0.18 eV on average (8%), and missed our mark on the changes between like reactions (0.28 eV off, or about 100% of their mean size). On those molecules ωB97M-V (7%) and CCSD(T) (5%) met our marks. The highest step of one atom's removal didn't predict the measured activation energies of eight whole etches of Si and SiO₂, and missed our mark. Three of those, all by halogens or their atoms, had a stage for which no path to a stable product was found, and the other five were off by 0.8 eV on average (about 80%). These checks, and any counts of repeated searches, are from calculations in our DFT code, another code. The quickest 26 of 28 steps that were searched afresh in both codes had the same sort of outcome, though in one a search found only a part of the path. Their r²SCAN+rVV10 barriers and other energies differed by a mean 0.018 eV (under 2%), and by at most 0.05 eV but for two reaction energies (0.13 and 0.28 eV), whose searches probably found different products. The other 2 weren't compared. RPBE has no dispersion term, so can put a state that dispersion binds, as it does a large adsorbed molecule, far too high. The methods' agreement is therefore also counted without it."], "members": [{"member": "Br₂", "note": "Its own record lists a doubt. In its product one of the etchant's halogens bridges two atoms.", "r²SCAN+rVV10": 1.37, "HSE06-D3(BJ)": 1.45, "rev-vdW-DF2": 1.32, "RPBE": 1.83}, {"member": "HBr", "note": "Its own record lists a doubt.", "r²SCAN+rVV10": 1.98, "HSE06-D3(BJ)": 2.04, "rev-vdW-DF2": 1.81, "RPBE": 2.26}, {"member": "HCl", "note": "Its own record lists a doubt. The path's end has H74 on the far side of Si37 from the bond that parted.", "r²SCAN+rVV10": 2.11, "HSE06-D3(BJ)": 2.2, "rev-vdW-DF2": 1.95, "RPBE": 2.36}, {"member": "HF", "note": "Its own record lists a doubt.", "r²SCAN+rVV10": 2.05, "HSE06-D3(BJ)": 2.29, "rev-vdW-DF2": 1.94, "RPBE": 2.24}, {"member": "H₂O", "note": "No path was found."}], "agreement": {"margin": 0.03, "all methods but RPBE": {"on_each_member's_sign": {"agree": 4, "disagree": 0}, "on_each_pair's_order": {"agree": 5, "disagree": 1}}, "all methods": {"on_each_member's_sign": {"agree": 4, "disagree": 0}, "on_each_pair's_order": {"agree": 4, "disagree": 1, "too_close_to_tell": 1}}, "HSE06-D3(BJ) against r²SCAN+rVV10": {"on_each_member's_sign": {"agree": 4, "disagree": 0}, "on_each_pair's_order": {"agree": 5, "disagree": 1}, "mean_difference": 0.118, "mean_absolute_difference_as_percent_of_the_mean_size": 6.3, "mean_absolute_difference_in_changes_between_members_as_percent_of_their_mean_size": 24.0}, "rev-vdW-DF2 against r²SCAN+rVV10": {"on_each_member's_sign": {"agree": 4, "disagree": 0}, "on_each_pair's_order": {"agree": 5, "disagree": 0, "too_close_to_tell": 1}, "mean_difference": -0.122, "mean_absolute_difference_as_percent_of_the_mean_size": 6.5, "mean_absolute_difference_in_changes_between_members_as_percent_of_their_mean_size": 17.9}, "RPBE against r²SCAN+rVV10": {"on_each_member's_sign": {"agree": 4, "disagree": 0}, "on_each_pair's_order": {"agree": 5, "disagree": 0, "too_close_to_tell": 1}, "mean_difference": 0.295, "mean_absolute_difference_as_percent_of_the_mean_size": 15.7, "mean_absolute_difference_in_changes_between_members_as_percent_of_their_mean_size": 36.7}}}, {"quantity": "the largest rise on the whole way from the reactants to the products, any desorption included, in eV", "methods_and_checks": ["Plane-wave PAW DFT on slabs in VASP 6.6.1, with no zero-point terms. A learned potential proposed the structures, r²SCAN+rVV10 converged them, and any other method is a single point on those. Where 17 saddles from the same search were set against experiments, mostly for small molecules on silicon and metals, r²SCAN+rVV10's energy from the gas was off by 0.38 eV on average (70% of their mean size), and too low in 16. Against seven measured activation energies of eliminations from silanes, halodisilanes and germanes in the gas, r²SCAN+rVV10 with zero-point terms was off by 0.18 eV on average (8%), and missed our mark on the changes between like reactions (0.28 eV off, or about 100% of their mean size). On those molecules ωB97M-V (7%) and CCSD(T) (5%) met our marks. The highest step of one atom's removal didn't predict the measured activation energies of eight whole etches of Si and SiO₂, and missed our mark. Three of those, all by halogens or their atoms, had a stage for which no path to a stable product was found, and the other five were off by 0.8 eV on average (about 80%). These checks, and any counts of repeated searches, are from calculations in our DFT code, another code. The quickest 26 of 28 steps that were searched afresh in both codes had the same sort of outcome, though in one a search found only a part of the path. Their r²SCAN+rVV10 barriers and other energies differed by a mean 0.018 eV (under 2%), and by at most 0.05 eV but for two reaction energies (0.13 and 0.28 eV), whose searches probably found different products. The other 2 weren't compared. RPBE has no dispersion term, so can put a state that dispersion binds, as it does a large adsorbed molecule, far too high. The methods' agreement is therefore also counted without it."], "members": [{"member": "Br₂", "note": "Its own record lists a doubt. In its product one of the etchant's halogens bridges two atoms.", "r²SCAN+rVV10": 1.37, "HSE06-D3(BJ)": 1.45, "rev-vdW-DF2": 1.32, "RPBE": 1.94}, {"member": "HBr", "note": "Its own record lists a doubt.", "r²SCAN+rVV10": 1.98, "HSE06-D3(BJ)": 2.04, "rev-vdW-DF2": 1.81, "RPBE": 2.26}, {"member": "HCl", "note": "Its own record lists a doubt. The path's end has H74 on the far side of Si37 from the bond that parted.", "r²SCAN+rVV10": 2.11, "HSE06-D3(BJ)": 2.2, "rev-vdW-DF2": 1.95, "RPBE": 2.36}, {"member": "HF", "note": "Its own record lists a doubt.", "r²SCAN+rVV10": 2.05, "HSE06-D3(BJ)": 2.29, "rev-vdW-DF2": 1.94, "RPBE": 2.24}, {"member": "H₂O", "note": "No path was found."}], "agreement": {"margin": 0.03, "all methods but RPBE": {"on_each_member's_sign": {"agree": 4, "disagree": 0}, "on_each_pair's_order": {"agree": 5, "disagree": 1}}, "all methods": {"on_each_member's_sign": {"agree": 4, "disagree": 0}, "on_each_pair's_order": {"agree": 4, "disagree": 1, "too_close_to_tell": 1}}, "HSE06-D3(BJ) against r²SCAN+rVV10": {"on_each_member's_sign": {"agree": 4, "disagree": 0}, "on_each_pair's_order": {"agree": 5, "disagree": 1}, "mean_difference": 0.118, "mean_absolute_difference_as_percent_of_the_mean_size": 6.3, "mean_absolute_difference_in_changes_between_members_as_percent_of_their_mean_size": 24.0}, "rev-vdW-DF2 against r²SCAN+rVV10": {"on_each_member's_sign": {"agree": 4, "disagree": 0}, "on_each_pair's_order": {"agree": 5, "disagree": 0, "too_close_to_tell": 1}, "mean_difference": -0.122, "mean_absolute_difference_as_percent_of_the_mean_size": 6.5, "mean_absolute_difference_in_changes_between_members_as_percent_of_their_mean_size": 17.9}, "RPBE against r²SCAN+rVV10": {"on_each_member's_sign": {"agree": 4, "disagree": 0}, "on_each_pair's_order": {"agree": 5, "disagree": 0, "too_close_to_tell": 1}, "mean_difference": 0.323, "mean_absolute_difference_as_percent_of_the_mean_size": 17.2, "mean_absolute_difference_in_changes_between_members_as_percent_of_their_mean_size": 51.1}}}, {"quantity": "the saddle's energy from the gas, in eV", "methods_and_checks": ["Plane-wave PAW DFT on slabs in VASP 6.6.1, with no zero-point terms. A learned potential proposed the structures, r²SCAN+rVV10 converged them, and any other method is a single point on those. Where 17 saddles from the same search were set against experiments, mostly for small molecules on silicon and metals, r²SCAN+rVV10's energy from the gas was off by 0.38 eV on average (70% of their mean size), and too low in 16. Against seven measured activation energies of eliminations from silanes, halodisilanes and germanes in the gas, r²SCAN+rVV10 with zero-point terms was off by 0.18 eV on average (8%), and missed our mark on the changes between like reactions (0.28 eV off, or about 100% of their mean size). On those molecules ωB97M-V (7%) and CCSD(T) (5%) met our marks. The highest step of one atom's removal didn't predict the measured activation energies of eight whole etches of Si and SiO₂, and missed our mark. Three of those, all by halogens or their atoms, had a stage for which no path to a stable product was found, and the other five were off by 0.8 eV on average (about 80%). These checks, and any counts of repeated searches, are from calculations in our DFT code, another code. The quickest 26 of 28 steps that were searched afresh in both codes had the same sort of outcome, though in one a search found only a part of the path. Their r²SCAN+rVV10 barriers and other energies differed by a mean 0.018 eV (under 2%), and by at most 0.05 eV but for two reaction energies (0.13 and 0.28 eV), whose searches probably found different products. The other 2 weren't compared. RPBE has no dispersion term, so can put a state that dispersion binds, as it does a large adsorbed molecule, far too high. The methods' agreement is therefore also counted without it."], "members": [{"member": "Br₂", "note": "Its own record lists a doubt. In its product one of the etchant's halogens bridges two atoms.", "r²SCAN+rVV10": 1.08, "HSE06-D3(BJ)": 1.1, "rev-vdW-DF2": 0.97, "RPBE": 1.91}, {"member": "HBr", "note": "Its own record lists a doubt.", "r²SCAN+rVV10": 1.79, "HSE06-D3(BJ)": 1.79, "rev-vdW-DF2": 1.6, "RPBE": 2.29}, {"member": "HCl", "note": "Its own record lists a doubt. The path's end has H74 on the far side of Si37 from the bond that parted.", "r²SCAN+rVV10": 1.93, "HSE06-D3(BJ)": 1.98, "rev-vdW-DF2": 1.76, "RPBE": 2.37}, {"member": "HF", "note": "Its own record lists a doubt.", "r²SCAN+rVV10": 1.82, "HSE06-D3(BJ)": 2.08, "rev-vdW-DF2": 1.72, "RPBE": 2.18}, {"member": "H₂O", "note": "No path was found."}], "agreement": {"margin": 0.03, "all methods but RPBE": {"on_each_member's_sign": {"agree": 4, "disagree": 0}, "on_each_pair's_order": {"agree": 4, "disagree": 1, "too_close_to_tell": 1}}, "all methods": {"on_each_member's_sign": {"agree": 4, "disagree": 0}, "on_each_pair's_order": {"agree": 4, "disagree": 2}}, "HSE06-D3(BJ) against r²SCAN+rVV10": {"on_each_member's_sign": {"agree": 4, "disagree": 0}, "on_each_pair's_order": {"agree": 4, "disagree": 1, "too_close_to_tell": 1}, "mean_difference": 0.0825, "mean_absolute_difference_as_percent_of_the_mean_size": 5.0, "mean_absolute_difference_in_changes_between_members_as_percent_of_their_mean_size": 31.4}, "rev-vdW-DF2 against r²SCAN+rVV10": {"on_each_member's_sign": {"agree": 4, "disagree": 0}, "on_each_pair's_order": {"agree": 5, "disagree": 0, "too_close_to_tell": 1}, "mean_difference": -0.143, "mean_absolute_difference_as_percent_of_the_mean_size": 8.6, "mean_absolute_difference_in_changes_between_members_as_percent_of_their_mean_size": 12.8}, "RPBE against r²SCAN+rVV10": {"on_each_member's_sign": {"agree": 4, "disagree": 0}, "on_each_pair's_order": {"agree": 5, "disagree": 0, "too_close_to_tell": 1}, "mean_difference": 0.532, "mean_absolute_difference_as_percent_of_the_mean_size": 32.2, "mean_absolute_difference_in_changes_between_members_as_percent_of_their_mean_size": 57.0}}}, {"quantity": "the adsorption energy, in eV", "methods_and_checks": ["Plane-wave PAW DFT on slabs in VASP 6.6.1, with no zero-point terms. A learned potential proposed the structures, r²SCAN+rVV10 converged them, and any other method is a single point on those. Where 17 saddles from the same search were set against experiments, mostly for small molecules on silicon and metals, r²SCAN+rVV10's energy from the gas was off by 0.38 eV on average (70% of their mean size), and too low in 16. Against seven measured activation energies of eliminations from silanes, halodisilanes and germanes in the gas, r²SCAN+rVV10 with zero-point terms was off by 0.18 eV on average (8%), and missed our mark on the changes between like reactions (0.28 eV off, or about 100% of their mean size). On those molecules ωB97M-V (7%) and CCSD(T) (5%) met our marks. The highest step of one atom's removal didn't predict the measured activation energies of eight whole etches of Si and SiO₂, and missed our mark. Three of those, all by halogens or their atoms, had a stage for which no path to a stable product was found, and the other five were off by 0.8 eV on average (about 80%). These checks, and any counts of repeated searches, are from calculations in our DFT code, another code. The quickest 26 of 28 steps that were searched afresh in both codes had the same sort of outcome, though in one a search found only a part of the path. Their r²SCAN+rVV10 barriers and other energies differed by a mean 0.018 eV (under 2%), and by at most 0.05 eV but for two reaction energies (0.13 and 0.28 eV), whose searches probably found different products. The other 2 weren't compared. RPBE has no dispersion term, so can put a state that dispersion binds, as it does a large adsorbed molecule, far too high. The methods' agreement is therefore also counted without it."], "members": [{"member": "Br₂", "note": "Its own record lists a doubt. In its product one of the etchant's halogens bridges two atoms.", "r²SCAN+rVV10": -0.29, "HSE06-D3(BJ)": -0.36, "rev-vdW-DF2": -0.35, "RPBE": 0.08}, {"member": "HBr", "note": "Its own record lists a doubt.", "r²SCAN+rVV10": -0.19, "HSE06-D3(BJ)": -0.25, "rev-vdW-DF2": -0.21, "RPBE": 0.03}, {"member": "HCl", "note": "Its own record lists a doubt. The path's end has H74 on the far side of Si37 from the bond that parted.", "r²SCAN+rVV10": -0.19, "HSE06-D3(BJ)": -0.22, "rev-vdW-DF2": -0.2, "RPBE": 0.02}, {"member": "HF", "note": "Its own record lists a doubt.", "r²SCAN+rVV10": -0.23, "HSE06-D3(BJ)": -0.21, "rev-vdW-DF2": -0.22, "RPBE": -0.06}, {"member": "H₂O", "r²SCAN+rVV10": -0.18, "HSE06-D3(BJ)": -0.17, "rev-vdW-DF2": -0.17, "RPBE": 0.02}], "agreement": {"margin": 0.03, "all methods but RPBE": {"on_each_member's_sign": {"agree": 5, "disagree": 0}, "on_each_pair's_order": {"agree": 5, "disagree": 1, "too_close_to_tell": 4}}, "all methods": {"on_each_member's_sign": {"agree": 1, "disagree": 1, "too_close_to_tell": 3}, "on_each_pair's_order": {"agree": 1, "disagree": 5, "too_close_to_tell": 4}}, "HSE06-D3(BJ) against r²SCAN+rVV10": {"on_each_member's_sign": {"agree": 5, "disagree": 0}, "on_each_pair's_order": {"agree": 5, "disagree": 1, "too_close_to_tell": 4}, "mean_difference": -0.026, "mean_absolute_difference_as_percent_of_the_mean_size": 17.6, "mean_absolute_difference_in_changes_between_members_as_percent_of_their_mean_size": 96.2}, "rev-vdW-DF2 against r²SCAN+rVV10": {"on_each_member's_sign": {"agree": 5, "disagree": 0}, "on_each_pair's_order": {"agree": 5, "disagree": 0, "too_close_to_tell": 5}, "mean_difference": -0.014, "mean_absolute_difference_as_percent_of_the_mean_size": 10.2, "mean_absolute_difference_in_changes_between_members_as_percent_of_their_mean_size": 65.4}, "RPBE against r²SCAN+rVV10": {"on_each_member's_sign": {"agree": 1, "disagree": 1, "too_close_to_tell": 3}, "on_each_pair's_order": {"agree": 3, "disagree": 4, "too_close_to_tell": 3}, "mean_difference": 0.234, "mean_absolute_difference_as_percent_of_the_mean_size": 108.3, "mean_absolute_difference_in_changes_between_members_as_percent_of_their_mean_size": 161.5}}}, {"quantity": "the reaction energy, in eV", "methods_and_checks": ["Plane-wave PAW DFT on slabs in VASP 6.6.1, with no zero-point terms. A learned potential proposed the structures, r²SCAN+rVV10 converged them, and any other method is a single point on those. Where 17 saddles from the same search were set against experiments, mostly for small molecules on silicon and metals, r²SCAN+rVV10's energy from the gas was off by 0.38 eV on average (70% of their mean size), and too low in 16. Against seven measured activation energies of eliminations from silanes, halodisilanes and germanes in the gas, r²SCAN+rVV10 with zero-point terms was off by 0.18 eV on average (8%), and missed our mark on the changes between like reactions (0.28 eV off, or about 100% of their mean size). On those molecules ωB97M-V (7%) and CCSD(T) (5%) met our marks. The highest step of one atom's removal didn't predict the measured activation energies of eight whole etches of Si and SiO₂, and missed our mark. Three of those, all by halogens or their atoms, had a stage for which no path to a stable product was found, and the other five were off by 0.8 eV on average (about 80%). These checks, and any counts of repeated searches, are from calculations in our DFT code, another code. The quickest 26 of 28 steps that were searched afresh in both codes had the same sort of outcome, though in one a search found only a part of the path. Their r²SCAN+rVV10 barriers and other energies differed by a mean 0.018 eV (under 2%), and by at most 0.05 eV but for two reaction energies (0.13 and 0.28 eV), whose searches probably found different products. The other 2 weren't compared. RPBE has no dispersion term, so can put a state that dispersion binds, as it does a large adsorbed molecule, far too high. The methods' agreement is therefore also counted without it."], "members": [{"member": "Br₂", "note": "Other bonds changed too, so its value isn't this step's. In its product one of the etchant's halogens bridges two atoms."}, {"member": "HBr", "note": "Its own record lists a doubt.", "r²SCAN+rVV10": 0.42, "HSE06-D3(BJ)": 0.36, "rev-vdW-DF2": 0.35, "RPBE": 1.02}, {"member": "HCl", "note": "Its own record lists a doubt. It's to the lowest product found. The path's own is +1.34 eV in r²SCAN+rVV10.", "r²SCAN+rVV10": 0.38, "HSE06-D3(BJ)": 0.39, "rev-vdW-DF2": 0.34, "RPBE": 0.96}, {"member": "HF", "note": "Its own record lists a doubt. It's to the lowest product found. The path's own is -0.17 eV in r²SCAN+rVV10. ", "r²SCAN+rVV10": -0.25, "HSE06-D3(BJ)": -0.04, "rev-vdW-DF2": -0.15, "RPBE": 0.32}, {"member": "H₂O", "r²SCAN+rVV10": 0.15, "HSE06-D3(BJ)": 0.31, "rev-vdW-DF2": 0.2, "RPBE": 0.75}], "agreement": {"margin": 0.03, "all methods but RPBE": {"on_each_member's_sign": {"agree": 4, "disagree": 0}, "on_each_pair's_order": {"agree": 5, "disagree": 0, "too_close_to_tell": 1}}, "all methods": {"on_each_member's_sign": {"agree": 3, "disagree": 1}, "on_each_pair's_order": {"agree": 5, "disagree": 0, "too_close_to_tell": 1}}, "HSE06-D3(BJ) against r²SCAN+rVV10": {"on_each_member's_sign": {"agree": 4, "disagree": 0}, "on_each_pair's_order": {"agree": 5, "disagree": 0, "too_close_to_tell": 1}, "mean_difference": 0.08, "mean_absolute_difference_as_percent_of_the_mean_size": 36.7, "mean_absolute_difference_in_changes_between_members_as_percent_of_their_mean_size": 42.9}, "rev-vdW-DF2 against r²SCAN+rVV10": {"on_each_member's_sign": {"agree": 4, "disagree": 0}, "on_each_pair's_order": {"agree": 5, "disagree": 0, "too_close_to_tell": 1}, "mean_difference": 0.01, "mean_absolute_difference_as_percent_of_the_mean_size": 21.7, "mean_absolute_difference_in_changes_between_members_as_percent_of_their_mean_size": 26.8}, "RPBE against r²SCAN+rVV10": {"on_each_member's_sign": {"agree": 3, "disagree": 1}, "on_each_pair's_order": {"agree": 6, "disagree": 0}, "mean_difference": 0.588, "mean_absolute_difference_as_percent_of_the_mean_size": 195.8, "mean_absolute_difference_in_changes_between_members_as_percent_of_their_mean_size": 4.9}}}]}